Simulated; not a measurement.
{"formula": "AgSbSe2", "space_group": "C2/c", "property": "Mössbauer parameters", "of": {"nucleus": "121Sb"}, "method": {"name": "r²SCAN+rVV10", "program": "dft", "known_error": "In our tests its isomer shifts missed 16 measured ones by 0.5 mm/s on average, and its quadrupole couplings missed 83 measured ones of various elements, three of them Sb's, by 10% in the median."}, "notes": ["The parameters are for atoms at rest. Velocities are for the γ ray of 37.13 keV. The coupling is eQVzz, for the ground level's tabulated quadrupole moment Q of −543 mb (Stone, IAEA, INDC(NDS)-0833, 2021).", "The isomer shift is against InSb, from the density at the nucleus by a straight line that is fitted to the measured shifts of 16 sites. In our tests that line put InSb itself at +0.47 mm/s, and not at zero. How well it ranks similar crystals hasn't been tested.", "Spin–orbit coupling is left out, which can move the gradients at and beside Sb. In our tests it moved some heavy elements' by next to nothing, and Bi's in Bi₂Se₃ by over half.", "The remaining notes are on the crystal's structure and ground state.", "r²SCAN+rVV10 puts Cu's and Ag's filled d levels too high, so such a compound's gap is typically 0.6 to 1.1 eV too narrow, and can close."], "values": {"sites": {"Sb": {"isomer_shift_mm_per_s": -6.11, "quadrupole_coupling_mm_per_s": 4.97, "Vzz_1e21_V_per_m2": -11.3, "asymmetry": 0.48, "Vzz_axis": "along b"}}}, "structure": {"cell": {"a": 12.857, "b": 4.35, "c": 7.105, "beta": 96.58}, "sites": [["Ag", "4c", 0.25, 0.25, 0], ["Sb", "4e", 0, 0.2101, 0.25], ["Se", "8f", 0.1303, 0.1813, 0.6139]], "relaxed_in": "r²SCAN+rVV10", "starting_structure": "a calculated one from the Alexandria database"}, "ground_state": {"method": "r²SCAN+rVV10", "program": "dft", "energy_above_hull_meV_per_atom": 0, "magnetic_order": "none"}, "notes_on_the_results": {"notes": ["By Löwdin's projections, Sb's valence shell holds 1.90 s and 2.53 p electrons, of which the p orbital along the axis of Vzz holds 0.91 electrons, and the two across it 0.81 each on average. These counts move charge from anions to cations, so they compare only between sites with like neighbours, and to about 0.03 electron. In our tests an imbalance of under 0.2 electron followed the gradient poorly. In a few test crystals an s electron was worth about −19 mm/s of shift, and a p electron +1."]}, "run_times": {"this_property": ["r²SCAN+rVV10 single point with electric field gradients (8 atoms, 192 k-points): 18 s on 4 vCPUs (AMD EPYC).", "r²SCAN+rVV10 single point (8 atoms, 192 k-points): 22 s on 4 vCPUs (AMD EPYC).", "Together these used 2.7 vCPU-minutes."]}}